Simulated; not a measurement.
{"formula": "MgHf3Rh4", "space_group": "R-3m", "property": "relaxed structure and formation energy", "method": {"name": "r²SCAN", "program": "dft", "known_error": "On alloys and other crystals with few anions or none in our tests, it missed measured formation enthalpies by 0.05 eV per atom and volumes by 1.5% on average. Its competing phases and elements may have used any of our builds. Put on one zero, their energies agreed within 0.13 meV per atom in nine of ten, but about one magnetic run in fifty ended in another state."}, "notes": ["A learned potential took the relaxation's first steps, and DFT finished it. No distortion of lower symmetry was looked for, except any that an order of spins or orbitals brings, so the crystal may be unstable against one.", "The values with spin–orbit coupling rest on a further run, with no atom moved. All the others leave it out.", "The hull is built from a list of measured and predicted phases of these elements, in the same method. Most of those were relaxed by a learned potential and then loosely by DFT, which in a few left the potential's cell as it was.", "In our tests the cohesive energies of 22 transition metals missed by 0.4 eV per atom on average, and a compound carries its elements' errors in proportion.", "The states at the Fermi level are averaged over about 0.1 eV.", "A label such as Hf1 counts that element's sites, in the structure's order.", "The formation energy is relative to hcp Mg, hcp Hf and fcc Rh.", "Our list of phases has no other structure of this formula, so none was compared."], "caution": "Some of these results are doubtful; see the notes after them.", "structure": {"cell": {"a": 4.557, "c": 22.318}, "sites": [["Mg", "3a", 0, 0, 0], ["Hf", "3b", 0, 0, 0.5], ["Hf", "6c", 0, 0, 0.2546], ["Rh", "6c", 0, 0, 0.1283], ["Rh", "6c", 0, 0, 0.3785]], "relaxed_in": "r²SCAN", "before_relaxation": {"source": "a calculated one from the Alexandria database", "space_group": "R-3m", "cell": {"a": 4.585, "c": 22.405}, "sites": [["Mg", "3a", 0, 0, 0], ["Hf", "3b", 0, 0, 0.5], ["Hf", "6c", 0, 0, 0.2545], ["Rh", "6c", 0, 0, 0.1285], ["Rh", "6c", 0, 0, 0.3785]]}}, "values": {"formation_energy_eV_per_atom": -0.9, "energy_above_hull_meV_per_atom": 26, "cohesive_energy_eV_per_atom": 6.22, "band_gap_eV": 0.0, "states_at_fermi_level_per_eV_per_atom": 0.75, "unenhanced_sommerfeld_coefficient_mJ_per_K2_per_mol_of_atoms": 1.77, "density_g_per_cm3": 12.06, "volume_Å3_per_atom": 16.72, "magnetic_order": "none", "formation_energy_with_spin_orbit_eV_per_atom": -0.906, "band_gap_with_spin_orbit_eV": 0.0, "states_at_fermi_level_with_spin_orbit_per_eV_per_atom": 0.76, "dimensions_of_bonding": 3, "is_polar": false, "nearest_neighbours_Å": {"Hf–Rh": 2.71, "Mg–Rh": 2.82}, "neighbours": {"Mg": "8 Rh (6 at 2.82 and 2 at 2.86 Å) and 6 Hf at 3.16 Å", "Hf1": "8 Rh (2 at 2.71 and 6 at 2.77 Å) and 6 Hf at 3.28 Å", "Hf2": "8 Rh at 2.74 to 2.85 Å, 3 Mg at 3.16 Å and 3 Hf at 3.28 Å", "Rh1": "7 Hf (3 at 2.77, 1 at 2.82 and 3 at 2.85 Å), 1 Mg at 2.86 Å and 6 Rh (3 at 3.14 and 3 at 3.22 Å)", "Rh2": "5 Hf (1 at 2.71, 3 at 2.74 and 1 at 2.76 Å), 3 Mg at 2.82 Å and 6 Rh (3 at 3.22 and 3 at 3.31 Å)"}, "lowest_mixture_of_other_formulas": [{"formula": "HfRh", "space_group": "Cmcm", "share_of_atoms": 0.5, "formation_energy_eV_per_atom": -0.946, "structure_is_by_analogy": true}, {"formula": "MgHfRh2", "space_group": "Fm-3m", "share_of_atoms": 0.5, "formation_energy_eV_per_atom": -0.906, "structure_is_from": "the Materials Project"}], "energy_above_that_mixture_meV_per_atom": 26}, "notes_on_the_results": {"notes": ["In a separate calculation of its elastic constants at 0 K, a strain lowered the structure's energy, so it came out mechanically unstable. These values are for it undistorted.", "No lower state came from starting with parallel or opposed spins."]}, "run_times": {"relaxation_and_ground_state": ["The learned potential PET-MAD, first guess at the structure, which DFT may not use (8 atoms): 10 s on 4 vCPUs (Intel Xeon).", "r²SCAN single point, 11 runs: from 8 s (8 atoms, 256 k-points, light settings) to 34 s (16 atoms, 128 k-points, spin-polarised, light settings) on 4 vCPUs (AMD EPYC), summing to 3.2 min.", "r²SCAN relaxation (8 atoms, 256 k-points, 5 steps): 19 s on 4 vCPUs (AMD EPYC).", "r²SCAN single point with band energies (8 atoms, 392 k-points, bands at 180 k-points): 12 s on 16 vCPUs (AMD EPYC).", "r²SCAN single point with density of states (8 atoms, 196 k-points, 1,568-point k-mesh for the density of states): 22 s on 4 vCPUs (AMD EPYC).", "r²SCAN+SOC single point with density of states (8 atoms, 196 k-points, 1,568-point k-mesh for the density of states): 24 s on 16 vCPUs (AMD EPYC).", "Together these used 26 vCPU-minutes."]}}